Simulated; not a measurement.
{"formula": "Ca4Si2O7F2", "space_group": "P2_1/c", "property": "doping limits", "method": {"name": "r²SCAN supercells of the charged native defects, at one k-point, corrected for their size, and set against HSE06's band edges", "program": "VASP 6.6.1, with our DFT code for the band edges and the permittivity, and pydefect 0.10.1 for the correction", "known_error": "Where two crystals' limits differed by 0.75 eV or more, the one with the lower value had reached the higher measured carrier density in 26 of 26 p-type pairs, mostly against three oxides, and 36 of 47 n-type ones, and in wide gaps the limits can be too hopeful by 0.7 eV or more."}, "notes": ["A limit is the Fermi level at which the first of these native defects costs nothing, and says nothing of whether a dopant dissolves or is shallow. The growth may be as rich in F as the element is at 0 K, and isn't limited by the hot gas.", "The remaining notes are on the crystal's structure and ground state.", "The gap in r²SCAN is typically 20 to 30% too narrow, by our tests."], "caution": "Some of these results are doubtful; see the notes after them.", "values": {"host_band_gap_eV": 6.45, "p_type_limit_above_valence_band_eV": 1.47, "n_type_limit_below_conduction_band_eV": 1.02, "growth_for_these_limits": "the best for each doping", "are_only_lower_bounds": true}, "structure": {"cell": {"a": 7.524, "b": 10.527, "c": 10.88, "beta": 109.5}, "sites": [["Ca", "4e", 0.0296, 0.0847, 0.3159], ["Ca", "4e", 0.1639, 0.6326, 0.586], ["Ca", "4e", 0.3298, 0.1351, 0.9239], ["Ca", "4e", 0.4703, 0.5964, 0.2007], ["Si", "4e", 0.227, 0.194, 0.6326], ["Si", "4e", 0.3477, 0.6918, 0.8778], ["O", "4e", 0.0887, 0.2358, 0.4904], ["O", "4e", 0.2184, 0.0467, 0.67], ["O", "4e", 0.2291, 0.2187, 0.2559], ["O", "4e", 0.2209, 0.7195, 0.2599], ["O", "4e", 0.3024, 0.5447, 0.8374], ["O", "4e", 0.3612, 0.7324, 0.0242], ["O", "4e", 0.4363, 0.2292, 0.6209], ["F", "4e", 0.0748, -0.0005, 0.8968], ["F", "4e", 0.4274, 0.505, 0.6003]], "relaxed_in": "r²SCAN", "starting_structure": "a measured one from the Crystallography Open Database"}, "ground_state": {"method": "r²SCAN", "program": "our DFT code", "energy_above_hull_meV_per_atom": 0, "magnetic_order": "none"}, "notes_on_the_results": {"notes": ["The limits are from vacancies of Ca, Si, O and F; the vacancy of a whole Si₂O₇ ion; interstitial Ca, Si, O and F; the antisites F on O, F on Ca, F on Si, O on Ca, O on Si, Ca on F, Ca on O, Si on F, Si on O, Si on Ca and O on F. Of the sites of Ca and O, only three each were calculated. Net charges are in brackets, with any spin. With its electrons paired, each is taken at its usual charges, or, if it has none, at growing charges of both signs, up to one that is too great for it, and beyond 4 only as far as its ions' full charges lead. Unpaired electrons are tried where one of those states has a level for them. A listed state needn't be the defect's stable one anywhere in the gap, and at a high charge may include carriers that the host traps beside it. No molecular ion was calculated as an interstitial. The supercell has 120 atoms, and its images lie 11.0 Å apart. There, at one mean-value k-point, away from Γ, VASP relaxed 236 defect structures with PBEsol, and then, with r²SCAN, each defect's best at each charge that it held. A relaxation stops, often at its first step in the second functional, once it is predicted to gain under 4 meV more in the first or 8 meV in the second, and that gain is counted. One that runs out of steps may have up to 50 meV left. The size correction (after Kumagai and Oba) uses a static permittivity of 7.8 to 9.0 by axis.", "Aligned by the mean electrostatic potential, HSE06's valence-band top lies 0.79 eV below r²SCAN's, and its conduction-band bottom 0.30 eV above r²SCAN's, whose gap is 5.36 eV with the supercell's settings. The chemical potentials are bounded by the crystal's competing phases, calculated in our DFT code with r²SCAN at 0 K, and by O₂ at 1000 K and 1 bar, with free energies from CODATA and the NIST-JANAF tables. Any lower form of its own formula is ignored.", "p-type limit: 1.47 eV, counted from the valence-band top into the gap. With the Fermi level there, the O vacancy (2+) costs nothing. This is in the growth that favours p-type doping most, with chemical potentials, counted from the elements at 0 K, of −6.03 eV for Ca, −7.06 eV for Si, −1.10 eV for O and −3.35 eV for F, in equilibrium with O₂ gas at 1000 K and 1 bar, solid CaF₂ from the Materials Project and solid CaSiO₃ from the Materials Project.", "In that growth, with the Fermi level at the valence-band top, the formation energies, in the order in which the donors would pin it, are −2.94 eV for the O vacancy (2+), −1.35 eV for F on O (+), −0.91 eV for the F vacancy (+), −2.17 eV for Ca on F (3+), −1.44 eV for Si on Ca (2+), −1.87 eV for Si on F (5+), −2.09 eV for Si on O (6+), −1.22 eV for Ca on O (4+), −1.56 eV for the Si₂O₇ vacancy (6+), 0.06 eV for Si on F (4+, spin 1/2), 0.34 eV for the Si₂O₇ vacancy (5+, spin 1/2), 0.39 eV for interstitial Si (3+, spin 1/2), 0.89 eV for Si on O (5+, spin 1/2), 1.50 eV for Si on O (4+), 1.34 eV for Ca on O (3+, spin 1/2), 1.55 eV for Si on F (3+), 1.91 eV for Ca on F (2+, spin 1/2), 4.73 eV for Si on O (3+, spin 1/2), 1.64 eV for the O vacancy (+, spin 1/2), an uncertain amount for F on Si (4+, spin 1/2), 3.45 eV for Ca on O (2+), 6.12 eV for F on Si (3+), 4.69 eV for Si on F (2+, spin 1/2), 5.81 eV for F on Si (2+, spin 1/2), 6.02 eV for O on Si (2+), 7.30 eV for Si on O (2+), 4.84 eV for O on Ca (+, spin 1/2), 6.15 eV for O on Si (+, spin 1/2), 7.35 eV for Ca on F (+), 7.38 eV for F on Si (+), 8.88 eV for Ca on O (+, spin 1/2), 9.65 eV for Si on F (+) and 11.05 eV for Si on O (+, spin 1/2). The energy of interstitial Si (4+) isn't given, since its structure may not be the lowest. The energy of interstitial Ca (2+) isn't given, since its structure may not be the lowest. Where an amount is called uncertain, the potentials at the distant atoms, on which its correction for the supercell's size is aligned, disagree among themselves. The energy of interstitial F (+) isn't given, since its structure may not be the lowest. Where a defect costs more at a greater charge, by these energies it never takes that charge with the Fermi level in the gap. For a lower form of interstitial F (+), a lower form of Ca on O (4+) and a lower form of Si on O (6+) there is only a rough estimate from PBEsol, by which each would pin the Fermi level later. Around the O vacancy (2+), one O atom nearby moves 2.1 Å, to lie between two empty sites, and then has 1 Si at 1.59 Å and 2 Ca at 2.33 to 2.37 Å, while 2 other O atoms move 2.0 to 2.1 Å towards the site.", "n-type limit: 1.02 eV, counted from the conduction-band bottom into the gap. With the Fermi level there, the Ca vacancy (2−) and O on F (−) cost nothing. This is in the growth that favours n-type doping most, with chemical potentials, counted from the elements at 0 K, of −2.12 eV for Ca, 0.00 eV for Si, −4.79 eV for O and −5.31 eV for F, in equilibrium with elemental Si and solid CaF₂ from the Materials Project.", "In that growth, with the Fermi level at the conduction-band bottom, the formation energies, in the order in which the acceptors would pin it, are −2.05 eV for the Ca vacancy (2−), −1.02 eV for O on F (−), −1.75 eV for F on Ca (3−), −0.30 eV for O on Ca (4−), 0.69 eV for Si on O (2−), 2.13 eV for the Si vacancy (4−), 2.87 eV for F on Si (5−), 1.80 eV for O on Ca (3−, spin 1/2), 2.95 eV for Si on F (3−), 4.36 eV for F on Si (4−, spin 1/2), 1.22 eV for the F vacancy (−), an uncertain amount for Ca on O (5−, spin 1/2), 2.70 eV for F on Ca (2−, spin 1/2), an uncertain amount for Ca on O (4−), 4.23 eV for the Si vacancy (3−, spin 1/2), 3.10 eV for Si on F (2−, spin 1/2), an uncertain amount for Ca on O (3−, spin 1/2), 1.94 eV for Si on O (−, spin 1/2), 4.16 eV for O on Ca (2−), 2.67 eV for interstitial O (−, spin 1/2), 8.08 eV for O on Si (3−, spin 1/2), 8.39 eV for F on Si (3−), 2.84 eV for the Ca vacancy (−, spin 1/2), 6.50 eV for Ca on O (2−), 4.32 eV for Si on F (−), 10.45 eV for F on Si (2−, spin 1/2), 11.01 eV for O on Si (2−), 7.28 eV for F on Ca (−), 7.70 eV for Ca on O (−, spin 1/2), 8.06 eV for O on Ca (−, spin 1/2), 13.76 eV for O on Si (−, spin 1/2) and 14.82 eV for F on Si (−). The energy of interstitial F (−) isn't given, since its structure may not be the lowest. The energy of interstitial O (2−) isn't given, since its structure may not be the lowest. Where an amount is called uncertain, the potentials at the distant atoms, on which its correction for the supercell's size is aligned, disagree among themselves. Where a defect costs more at a greater charge, by these energies it never takes that charge with the Fermi level in the gap. For a lower form of F on Si (5−), a lower form of O on Ca (4−), O on Si (4−) and O on Si (6−) there is only a rough estimate from PBEsol, by which each would pin the Fermi level later. Around the Ca vacancy (2−), its 5 nearest O (at first 2.31 to 2.77 Å away) move by up to 0.5 Å outwards, and its 3 nearest F (at first 2.33 to 2.37 Å away) move about 0.3 Å outwards.", "HSE06 often falls short in a gap this wide. DD-RSH-CAM, a hybrid whose exact exchange follows the crystal's screening in r²SCAN, puts the band edges 8.9 eV apart, by our DFT code and without spin–orbit coupling. In oxides that is often 0.5 eV or more too wide. With its edges in place of HSE06's, the same defects would give a p-type limit of 3.25 eV and an n-type limit of 1.71 eV. That can't be trusted across so large a difference, but the limits from HSE06 are probably too hopeful.", "At a charge of +2 the O vacancy was also relaxed from structures in which the atom that had lost its O was bonded to another anion nearby, though only on the site that was otherwise the lowest. That led to the lowest form that is counted, and in it every Si again has at least as many anions bonded to it as in the perfect crystal. A lower form isn't ruled out. For every defect but the O vacancy at +1 and +2, the size correction isn't moved to follow the host's atoms that leave their sites. So a defect around which they have done that may have too low an energy, by tenths of an eV or, at high charges, by over 1 eV.", "F on Ca (+), O on Ca (2+), O on Si (4+) and O on Si (3+) are left out, since each doesn't hold that charge here, and takes electrons from the valence band or from distant atoms. Ca on F (−), Si on O (4−) and Si on O (3−) are left out, since each doesn't hold that charge here, and gives electrons to the conduction band or to distant atoms. Whether a defect holds a charge was tested only in PBEsol or r²SCAN, so a state that is left out might be held with the Fermi level between r²SCAN's band edge and HSE06's. A hole or an electron in a wide orbital that is made of a band's own states is taken to move with that band's edge from r²SCAN to HSE06. The formation energies above include that change, which is 0.79 eV for F on Si (4+, spin 1/2) and 0.30 eV for Ca on O (−, spin 1/2)."]}, "run_times": {"this_property": ["Our DFT code, r²SCAN single point (60 atoms, 20 k-points): 13 s on 16 vCPUs (AMD EPYC).", "Our DFT code, HSE06 single point with band energies (60 atoms, 6 k-points, bands at 1 k-point): 3.2 min on 32 vCPUs (AMD EPYC).", "Our DFT code, r²SCAN single point with band energies (60 atoms, 24 k-points, bands at 4 k-points): 23 s on 16 vCPUs (AMD EPYC).", "Our DFT code, r²SCAN DFPT Γ-point phonons, permittivity and Born charges with their ground state (60 atoms, 20 k-points, further k-points of its own for the field's response): 6.3 min on 16 vCPUs (AMD EPYC).", "pydefect, finite-size charge corrections, 310 runs: 2 to 4 s each on 4 vCPUs, summing to 12 min.", "Our DFT code, r²SCAN DFPT permittivity and Born charges with their ground state (60 atoms, 20 k-points, further k-points of its own for the field's response): 63 s on 16 vCPUs (AMD EPYC).", "Our DFT code, RPA@r²SCAN dielectric matrix at one q-point with its ground state (60 atoms, 1 k-point, 3,388 empty bands, 100 eV screening cutoff): 3.4 min on 16 vCPUs (AMD EPYC).", "Our DFT code, DD-RSH-CAM single point (60 atoms, 6 k-points): 2.7 min on 32 vCPUs (AMD EPYC).", "Our DFT code, DD-RSH-CAM's screened stand-in single point with band energies (60 atoms, 6 k-points, bands at 1 k-point): 3.6 min on 32 vCPUs (AMD EPYC).", "Its runs, timed or not, include those on the perfect crystal, and any on an element, but not those behind its hull of competing phases."]}}